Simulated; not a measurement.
{"material": "amorphous Zr₀.₇Ti₀.₃O₂ on 4H-SiC", "family": "amorphous insulators on GaN and silicon carbide", "design": {"channel": "4H-SiC", "host": "Zr", "guest": "Ti", "share": 0.3, "nitrogen": 0}, "what": "one periodic stack of amorphous Zr₀.₇Ti₀.₃O₂ and 4H-SiC(0001), with two interfaces", "formula": "Ti9Zr21C120H24O72Si120", "method": "Quenched from the melt with the learned potential PET-MAD, and partly relaxed in r²SCAN with the channel's inner planes held. The barriers use this stack's line-up, HSE06 edges for the channel, and dielectric-dependent PBE0 edges for the vibrating glass. The channel is two mirrored halves, whose backs are capped with hydrogen and face each other across a gap.", "check_against_measurements": {"summary": "Barriers for holes were compared with 18 photoemission values from three groups, mostly of simple oxides on GaN. A change of insulator within one group's values was 0.63 eV off, against 1.03 eV for predicting no change, but among the metal oxides alone it was hardly better than predicting no change. Barriers for electrons failed the same check (1.6 eV off, no better than no change), and oxynitrides, the interface's own dipole and the other properties are unchecked.", "properties": {"barrier for holes": {"bar": "missed, with an error in a change of 0.63 eV, where 0.5 was allowed and predicting no change gives 1.03", "least_change_taken_as_resolved": "0.65 eV"}}, "failed": {"barrier for electrons": "an error in a change of 1.63 eV, against a bar of 0.50 and 1.60 for predicting no change"}}, "known_limit": "Against 12 measured cases on GaN and SiC, ten of this method's conduction edges were within about 0.8 eV, as often high as low. MgO's was about 3 eV too low, and that of an oxide of Al and Ti 1.5 eV too high. So a change in the barrier for electrons between insulators was no better than predicting none.", "caveats": ["By our own rule, a cell is partly crystallised if its cations' strongest Bragg peak is over half a perfect crystal's. Glassy ones have 0.15 to 0.4 of it, and some lie between.", "The hybrid's gaps of these glasses can miss those of real films by about 2 eV either way. Silica's is 9.9 eV against a measured 8.9 (Afanas'ev and Stesmans, 2000), and MgO's barriers on GaN are 2.3 eV for holes and 0.1 for electrons, against a measured 1.2 and 2.8 (Supardan and colleagues, 2019)."], "quench_ps": 13.8, "partly_crystallised": false, "strongest_bragg_peak_of_the_cations": 0.346, "barriers_ev": {"electrons": -0.135, "holes": 1.973}, "r2scan_gap_at_one_k_point_ev": 1.87, "largest_force_left_ev_angstrom": 0.118, "structure_from_learned_potential": {"lattice_angstrom": [[9.228, 5.328, 0.0], [-9.228, 5.328, 0.0], [0.0, 0.0, 43.425]], "sites_fractional": [["Si", 0.9997, 0.5062, 0.6307], ["Si", 0.1678, 0.8393, 0.6301], ["Si", 0.0006, 0.0023, 0.6315], ["Si", 0.1708, 0.3357, 0.6327], ["Si", 0.3328, 0.6713, 0.6321], ["Si", 0.338, 0.1714, 0.6313], ["Si", 0.4997, 0.5023, 0.6322], ["Si", 0.669, 0.8351, 0.6309], ["Si", 0.5024, 0.0054, 0.6302], ["Si", 0.6715, 0.3388, 0.6311], ["Si", 0.8311, 0.6683, 0.631], ["Si", 0.8367, 0.1707, 0.6339], ["C", 0.1679, 0.6708, 0.6167], ["C", 0.3357, 0.0048, 0.6162], ["C", 0.1691, 0.1688, 0.6173], ["C", 0.3343, 0.5043, 0.6178], ["C", 0.5012, 0.8359, 0.6172], ["C", 0.503, 0.3378, 0.6172], ["C", 0.6648, 0.6679, 0.6165], ["C", 0.8342, 0.0038, 0.6174], ["C", 0.6711, 0.1709, 0.6173], ["C", 0.8345, 0.5042, 0.6158], ["C", 0.9991, 0.8355, 0.6168], ["C", 0.0025, 0.337, 0.6185], ["Si", 0.1669, 0.6671, 0.5732], ["Si", 0.3337, 0.0011, 0.5729], ["Si", 0.167, 0.167, 0.5736], ["Si", 0.3334, 0.5008, 0.5738], ["Si", 0.5001, 0.8334, 0.5734], ["Si", 0.5005, 0.3343, 0.5734], ["Si", 0.666, 0.6666, 0.5732], ["Si", 0.8333, 0.001, 0.5736], ["Si", 0.668, 0.1674, 0.5735], ["Si", 0.8334, 0.5007, 0.5729], ["Si", 0.9995, 0.8336, 0.5732], ["Si", 0.0002, 0.3335, 0.574], ["C", 0.1667, 0.5, 0.5587], ["C", 0.3333, 0.8333, 0.5587], ["C", 0.1667, 1.0, 0.5587], ["C", 0.3333, 0.3333, 0.5587], ["C", 0.5, 0.6667, 0.5587], ["C", 0.5, 0.1667, 0.5587], ["C", 0.6667, 0.5, 0.5587], ["C", 0.8333, 0.8333, 0.5587], ["C", 0.6667, 1.0, 0.5587], ["C", 0.8333, 0.3333, 0.5587], ["C", 0.0, 0.6667, 0.5587], ["C", 0.0, 0.1667, 0.5587], ["Si", 0.1667, 0.5, 0.5151], ["Si", 0.3333, 0.8333, 0.5151], ["Si", 0.1667, 1.0, 0.5151], ["Si", 0.3333, 0.3333, 0.5151], ["Si", 0.5, 0.6667, 0.5151], ["Si", 0.5, 0.1667, 0.5151], ["Si", 0.6667, 0.5, 0.5151], ["Si", 0.8333, 0.8333, 0.5151], ["Si", 0.6667, 1.0, 0.5151], ["Si", 0.8333, 0.3333, 0.5151], ["Si", 0.0, 0.6667, 0.5151], ["Si", 0.0, 0.1667, 0.5151], ["C", 0.1667, 0.6667, 0.5006], ["C", 0.3333, 0.0, 0.5006], ["C", 0.1667, 0.1667, 0.5006], ["C", 0.3333, 0.5, 0.5006], ["C", 0.5, 0.8333, 0.5006], ["C", 0.5, 0.3333, 0.5006], ["C", 0.6667, 0.6667, 0.5006], ["C", 0.8333, 0.0, 0.5006], ["C", 0.6667, 0.1667, 0.5006], ["C", 0.8333, 0.5, 0.5006], ["C", 0.0, 0.8333, 0.5006], ["C", 0.0, 0.3333, 0.5006], ["Si", 0.1667, 0.6667, 0.4571], ["Si", 0.3333, 0.0, 0.4571], ["Si", 0.1667, 0.1667, 0.4571], ["Si", 0.3333, 0.5, 0.4571], ["Si", 0.5, 0.8333, 0.4571], ["Si", 0.5, 0.3333, 0.4571], ["Si", 0.6667, 0.6667, 0.4571], ["Si", 0.8333, 0.0, 0.4571], ["Si", 0.6667, 0.1667, 0.4571], ["Si", 0.8333, 0.5, 0.4571], ["Si", 0.0, 0.8333, 0.4571], ["Si", 0.0, 0.3333, 0.4571], ["C", 1.0, 0.5, 0.4428], ["C", 0.1667, 0.8333, 0.4428], ["C", 0.0, 0.0, 0.4428], ["C", 0.1667, 0.3333, 0.4428], ["C", 0.3333, 0.6667, 0.4428], ["C", 0.3333, 0.1667, 0.4428], ["C", 0.5, 0.5, 0.4428], ["C", 0.6667, 0.8333, 0.4428], ["C", 0.5, 1.0, 0.4428], ["C", 0.6667, 0.3333, 0.4428], ["C", 0.8333, 0.6667, 0.4428], ["C", 0.8333, 0.1667, 0.4428], ["Si", 1.0, 0.5, 0.3991], ["Si", 0.1667, 0.8333, 0.3991], ["Si", 0.0, 0.0, 0.3991], ["Si", 0.1667, 0.3333, 0.3991], ["Si", 0.3333, 0.6667, 0.3991], ["Si", 0.3333, 0.1667, 0.3991], ["Si", 0.5, 0.5, 0.3991], ["Si", 0.6667, 0.8333, 0.3991], ["Si", 0.5, 1.0, 0.3991], ["Si", 0.6667, 0.3333, 0.3991], ["Si", 0.8333, 0.6667, 0.3991], ["Si", 0.8333, 0.1667, 0.3991], ["C", 0.1667, 0.6667, 0.3846], ["C", 0.3333, 0.0, 0.3846], ["C", 0.1667, 0.1667, 0.3846], ["C", 0.3333, 0.5, 0.3846], ["C", 0.5, 0.8333, 0.3846], ["C", 0.5, 0.3333, 0.3846], ["C", 0.6667, 0.6667, 0.3846], ["C", 0.8333, 0.0, 0.3846], ["C", 0.6667, 0.1667, 0.3846], ["C", 0.8333, 0.5, 0.3846], ["C", 0.0, 0.8333, 0.3846], ["C", 0.0, 0.3333, 0.3846], ["H", 0.1667, 0.6667, 0.36], ["H", 0.3333, 0.0, 0.36], ["H", 0.1667, 0.1667, 0.36], ["H", 0.3333, 0.5, 0.36], ["H", 0.5, 0.8333, 0.36], ["H", 0.5, 0.3333, 0.36], ["H", 0.6667, 0.6667, 0.36], ["H", 0.8333, 0.0, 0.36], ["H", 0.6667, 0.1667, 0.36], ["H", 0.8333, 0.5, 0.36], ["H", 0.0, 0.8333, 0.36], ["H", 0.0, 0.3333, 0.36], ["Si", 0.0019, 0.5033, 0.001], ["Si", 0.1651, 0.8328, 0.9986], ["Si", 0.0013, 0.998, 0.9993], ["Si", 0.1644, 0.3363, 0.0007], ["Si", 0.3377, 0.6693, 0.0017], ["Si", 0.3371, 0.1658, 0.9986], ["Si", 0.4929, 0.4989, 0.9983], ["Si", 0.6711, 0.8386, 0.9989], ["Si", 0.5028, 0.999, 0.9999], ["Si", 0.6633, 0.3319, 0.9981], ["Si", 0.8287, 0.6691, 0.9986], ["Si", 0.8335, 0.1679, 0.0018], ["C", 0.168, 0.6694, 0.0144], ["C", 0.3335, 0.9983, 0.0134], ["C", 0.1686, 0.1677, 0.0127], ["C", 0.3307, 0.4992, 0.0156], ["C", 0.5046, 0.8357, 0.015], ["C", 0.4996, 0.3343, 0.0133], ["C", 0.6622, 0.6669, 0.0134], ["C", 0.837, 0.0022, 0.0146], ["C", 0.6665, 0.1686, 0.0145], ["C", 0.8312, 0.5007, 0.0126], ["C", 0.9993, 0.8319, 0.0142], ["C", 0.9985, 0.3352, 0.0153], ["Si", 0.1668, 0.6675, 0.058], ["Si", 0.3331, 0.9994, 0.0574], ["Si", 0.1673, 0.1668, 0.0573], ["Si", 0.3332, 0.4997, 0.0583], ["Si", 0.5013, 0.8338, 0.0581], ["Si", 0.5, 0.3336, 0.0573], ["Si", 0.6655, 0.6667, 0.0572], ["Si", 0.8339, 0.9999, 0.058], ["Si", 0.6663, 0.1673, 0.0579], ["Si", 0.8324, 0.5, 0.0572], ["Si", 0.9999, 0.8329, 0.0576], ["Si", 0.9999, 0.3338, 0.0585], ["C", 0.1667, 0.5, 0.0724], ["C", 0.3333, 0.8333, 0.0724], ["C", 0.1667, 1.0, 0.0724], ["C", 0.3333, 0.3333, 0.0724], ["C", 0.5, 0.6667, 0.0724], ["C", 0.5, 0.1667, 0.0724], ["C", 0.6667, 0.5, 0.0724], ["C", 0.8333, 0.8333, 0.0724], ["C", 0.6667, 1.0, 0.0724], ["C", 0.8333, 0.3333, 0.0724], ["C", 0.0, 0.6667, 0.0724], ["C", 0.0, 0.1667, 0.0724], ["Si", 0.1667, 0.5, 0.116], ["Si", 0.3333, 0.8333, 0.116], ["Si", 0.1667, 1.0, 0.116], ["Si", 0.3333, 0.3333, 0.116], ["Si", 0.5, 0.6667, 0.116], ["Si", 0.5, 0.1667, 0.116], ["Si", 0.6667, 0.5, 0.116], ["Si", 0.8333, 0.8333, 0.116], ["Si", 0.6667, 1.0, 0.116], ["Si", 0.8333, 0.3333, 0.116], ["Si", 0.0, 0.6667, 0.116], ["Si", 0.0, 0.1667, 0.116], ["C", 0.1667, 0.6667, 0.1305], ["C", 0.3333, 0.0, 0.1305], ["C", 0.1667, 0.1667, 0.1305], ["C", 0.3333, 0.5, 0.1305], ["C", 0.5, 0.8333, 0.1305], ["C", 0.5, 0.3333, 0.1305], ["C", 0.6667, 0.6667, 0.1305], ["C", 0.8333, 0.0, 0.1305], ["C", 0.6667, 0.1667, 0.1305], ["C", 0.8333, 0.5, 0.1305], ["C", 0.0, 0.8333, 0.1305], ["C", 0.0, 0.3333, 0.1305], ["Si", 0.1667, 0.6667, 0.174], ["Si", 0.3333, 0.0, 0.174], ["Si", 0.1667, 0.1667, 0.174], ["Si", 0.3333, 0.5, 0.174], ["Si", 0.5, 0.8333, 0.174], ["Si", 0.5, 0.3333, 0.174], ["Si", 0.6667, 0.6667, 0.174], ["Si", 0.8333, 0.0, 0.174], ["Si", 0.6667, 0.1667, 0.174], ["Si", 0.8333, 0.5, 0.174], ["Si", 0.0, 0.8333, 0.174], ["Si", 0.0, 0.3333, 0.174], ["C", 1.0, 0.5, 0.1883], ["C", 0.1667, 0.8333, 0.1883], ["C", 0.0, 0.0, 0.1883], ["C", 0.1667, 0.3333, 0.1883], ["C", 0.3333, 0.6667, 0.1883], ["C", 0.3333, 0.1667, 0.1883], ["C", 0.5, 0.5, 0.1883], ["C", 0.6667, 0.8333, 0.1883], ["C", 0.5, 1.0, 0.1883], ["C", 0.6667, 0.3333, 0.1883], ["C", 0.8333, 0.6667, 0.1883], ["C", 0.8333, 0.1667, 0.1883], ["Si", 1.0, 0.5, 0.2319], ["Si", 0.1667, 0.8333, 0.2319], ["Si", 0.0, 0.0, 0.2319], ["Si", 0.1667, 0.3333, 0.2319], ["Si", 0.3333, 0.6667, 0.2319], ["Si", 0.3333, 0.1667, 0.2319], ["Si", 0.5, 0.5, 0.2319], ["Si", 0.6667, 0.8333, 0.2319], ["Si", 0.5, 1.0, 0.2319], ["Si", 0.6667, 0.3333, 0.2319], ["Si", 0.8333, 0.6667, 0.2319], ["Si", 0.8333, 0.1667, 0.2319], ["C", 0.1667, 0.6667, 0.2465], ["C", 0.3333, 0.0, 0.2465], ["C", 0.1667, 0.1667, 0.2465], ["C", 0.3333, 0.5, 0.2465], ["C", 0.5, 0.8333, 0.2465], ["C", 0.5, 0.3333, 0.2465], ["C", 0.6667, 0.6667, 0.2465], ["C", 0.8333, 0.0, 0.2465], ["C", 0.6667, 0.1667, 0.2465], ["C", 0.8333, 0.5, 0.2465], ["C", 0.0, 0.8333, 0.2465], ["C", 0.0, 0.3333, 0.2465], ["H", 0.1667, 0.6667, 0.2711], ["H", 0.3333, 0.0, 0.2711], ["H", 0.1667, 0.1667, 0.2711], ["H", 0.3333, 0.5, 0.2711], ["H", 0.5, 0.8333, 0.2711], ["H", 0.5, 0.3333, 0.2711], ["H", 0.6667, 0.6667, 0.2711], ["H", 0.8333, 0.0, 0.2711], ["H", 0.6667, 0.1667, 0.2711], ["H", 0.8333, 0.5, 0.2711], ["H", 0.0, 0.8333, 0.2711], ["H", 0.0, 0.3333, 0.2711], ["O", 0.6196, 0.2726, 0.7843], ["Zr", 0.4004, 0.3622, 0.8697], ["Zr", 0.6276, 0.2618, 0.832], ["O", 0.6451, 0.3171, 0.9598], ["O", 0.1557, 0.8262, 0.9601], ["O", 0.6675, 0.831, 0.6696], ["Zr", 0.5264, 0.8702, 0.8121], ["O", 0.8439, 0.2749, 0.7409], ["O", 0.5347, 0.1002, 0.9073], ["Zr", 0.7984, 0.7182, 0.8217], ["O", 0.9467, 0.7053, 0.9113], ["O", 0.1707, 0.8461, 0.6675], ["O", 0.4735, 0.941, 0.7748], ["O", 0.0744, 0.7833, 0.7289], ["Zr", 0.8206, 0.5398, 0.883], ["O", 0.2323, 0.9198, 0.8977], ["O", 0.6788, 0.6301, 0.7768], ["O", 0.4303, 0.188, 0.8521], ["Zr", 0.8301, 0.387, 0.7027], ["O", 0.5316, 0.7007, 0.7235], ["Zr", 0.6639, 0.624, 0.7012], ["O", 0.9336, 0.9258, 0.8108], ["Zr", 0.989, 0.3287, 0.8702], ["O", 0.2927, 0.1347, 0.7245], ["O", 0.4624, 0.4871, 0.9614], ["O", 0.0696, 0.2623, 0.7925], ["O", 0.6595, 0.8003, 0.8309], ["O", 0.9511, 0.6949, 0.7873], ["Ti", 0.4445, 0.5737, 0.7557], ["Zr", 0.2534, 0.4574, 0.8169], ["O", 0.1197, 0.5106, 0.8438], ["O", 0.6074, 0.3921, 0.8974], ["O", 0.9919, 0.0045, 0.6689], ["O", 0.4378, 0.545, 0.8434], ["O", 0.3529, 0.8784, 0.7156], ["O", 0.4502, 0.549, 0.899], ["O", 0.5693, 0.0545, 0.8362], ["O", 0.3487, 0.6709, 0.9648], ["O", 0.4969, 0.4989, 0.6706], ["O", 0.8343, 0.8227, 0.7244], ["Zr", 0.3166, 0.5188, 0.9344], ["Ti", 0.5152, 0.247, 0.927], ["O", 0.3444, 0.1524, 0.9607], ["Zr", 0.8289, 0.8202, 0.9272], ["O", 0.5679, 0.1812, 0.7196], ["Zr", 0.6678, 0.023, 0.9306], ["Zr", 0.159, 0.7023, 0.6986], ["O", 0.6686, 0.8593, 0.9044], ["O", 0.397, 0.4059, 0.7869], ["O", 0.8128, 0.3628, 0.8555], ["Zr", 0.3826, 0.9639, 0.8665], ["O", 0.817, 0.6818, 0.9617], ["Zr", 0.1721, 0.0257, 0.9267], ["Ti", 0.973, 0.3316, 0.9362], ["O", 0.7318, 0.6778, 0.8726], ["Zr", 0.5174, 0.8557, 0.6972], ["O", 0.9957, 0.522, 0.6685], ["Ti", 0.9086, 0.7204, 0.7465], ["Ti", 0.5759, 0.4316, 0.7819], ["O", 0.1486, 0.3484, 0.963], ["Zr", 0.0925, 0.6608, 0.8156], ["O", 0.4581, 0.8112, 0.863], ["Ti", 0.3921, 0.073, 0.7018], ["O", 0.3304, 0.6864, 0.6707], ["O", 0.5233, 0.9989, 0.9629], ["O", 0.0043, 0.9851, 0.9615], ["O", 0.633, 0.4613, 0.8242], ["O", 0.2706, 0.4588, 0.7358], ["O", 0.0102, 0.5051, 0.9626], ["O", 0.0582, 0.197, 0.7245], ["Zr", 0.6375, 0.1087, 0.7567], ["O", 0.7943, 0.5432, 0.7246], ["O", 0.6958, 0.8665, 0.9611], ["O", 0.3531, 0.1797, 0.6694], ["O", 0.3299, 0.2259, 0.9082], ["O", 0.0439, 0.5113, 0.7222], ["O", 0.6908, 0.3474, 0.6684], ["O", 0.1905, 0.3331, 0.6699], ["O", 0.1202, 0.3632, 0.9087], ["Zr", 0.0577, 0.3692, 0.7521], ["O", 0.9462, 0.4661, 0.9078], ["O", 0.7429, 0.042, 0.7905], ["O", 0.2052, 0.3076, 0.8517], ["O", 0.9915, 0.9789, 0.9052], ["O", 0.509, 0.4496, 0.7318], ["O", 0.8452, 0.1734, 0.6723], ["O", 0.2723, 0.8376, 0.8282], ["O", 0.8425, 0.1932, 0.908], ["O", 0.8358, 0.1733, 0.9635], ["Ti", 0.9173, 0.0879, 0.8094], ["O", 0.2271, 0.6516, 0.9144], ["O", 0.501, 0.0067, 0.668], ["Zr", 0.2948, 0.3084, 0.7059], ["Zr", 0.8891, 0.0357, 0.7031], ["O", 0.1248, 0.5298, 0.7856], ["O", 0.9359, 0.6525, 0.8446], ["O", 0.8104, 0.6612, 0.668], ["Ti", 0.5627, 0.7159, 0.8707], ["Ti", 0.0858, 0.6628, 0.9304], ["O", 0.6885, 0.9973, 0.7223], ["O", 0.8995, 0.1469, 0.8463], ["O", 0.4109, 0.6587, 0.7895]]}, "structure_after_r2scan": {"lattice_angstrom": [[9.228, 5.328, 0.0], [-9.228, 5.328, 0.0], [0.0, 0.0, 43.425]], "sites_fractional": [["Si", 0.999, 0.5037, 0.6295], ["Si", 0.1677, 0.837, 0.6307], ["Si", 0.0005, 0.0009, 0.631], ["Si", 0.1708, 0.3329, 0.6328], ["Si", 0.3322, 0.6668, 0.6314], ["Si", 0.3372, 0.1684, 0.6314], ["Si", 0.5, 0.5006, 0.6312], ["Si", 0.6701, 0.8349, 0.6306], ["Si", 0.5012, 0.0012, 0.6306], ["Si", 0.6694, 0.3365, 0.6312], ["Si", 0.8307, 0.6661, 0.6309], ["Si", 0.8358, 0.1714, 0.6336], ["C", 0.1678, 0.6693, 0.6165], ["C", 0.3351, 0.0021, 0.6165], ["C", 0.1689, 0.1667, 0.6172], ["C", 0.3335, 0.5011, 0.6174], ["C", 0.501, 0.8333, 0.6171], ["C", 0.5018, 0.3352, 0.617], ["C", 0.6657, 0.6675, 0.6163], ["C", 0.8346, 0.0041, 0.6174], ["C", 0.6689, 0.1685, 0.6175], ["C", 0.833, 0.5016, 0.6156], ["C", 0.9994, 0.8337, 0.6171], ["C", 0.0029, 0.3354, 0.6182], ["Si", 0.1669, 0.6671, 0.573], ["Si", 0.3335, 0.0006, 0.5731], ["Si", 0.1672, 0.1666, 0.5735], ["Si", 0.3332, 0.5001, 0.5735], ["Si", 0.5001, 0.8329, 0.5733], ["Si", 0.5003, 0.3336, 0.5733], ["Si", 0.6662, 0.6666, 0.5731], ["Si", 0.8334, 0.0012, 0.5735], ["Si", 0.6675, 0.167, 0.5736], ["Si", 0.8329, 0.5002, 0.5728], ["Si", 0.9997, 0.8332, 0.5733], ["Si", 0.0004, 0.3331, 0.5739], ["C", 0.1667, 0.5, 0.5587], ["C", 0.3333, 0.8333, 0.5587], ["C", 0.1667, 1.0, 0.5587], ["C", 0.3333, 0.3333, 0.5587], ["C", 0.5, 0.6667, 0.5587], ["C", 0.5, 0.1667, 0.5587], ["C", 0.6667, 0.5, 0.5587], ["C", 0.8333, 0.8333, 0.5587], ["C", 0.6667, 1.0, 0.5587], ["C", 0.8333, 0.3333, 0.5587], ["C", 0.0, 0.6667, 0.5587], ["C", 0.0, 0.1667, 0.5587], ["Si", 0.1667, 0.5, 0.5151], ["Si", 0.3333, 0.8333, 0.5151], ["Si", 0.1667, 1.0, 0.5151], ["Si", 0.3333, 0.3333, 0.5151], ["Si", 0.5, 0.6667, 0.5151], ["Si", 0.5, 0.1667, 0.5151], ["Si", 0.6667, 0.5, 0.5151], ["Si", 0.8333, 0.8333, 0.5151], ["Si", 0.6667, 1.0, 0.5151], ["Si", 0.8333, 0.3333, 0.5151], ["Si", 0.0, 0.6667, 0.5151], ["Si", 0.0, 0.1667, 0.5151], ["C", 0.1667, 0.6667, 0.5006], ["C", 0.3333, 0.0, 0.5006], ["C", 0.1667, 0.1667, 0.5006], ["C", 0.3333, 0.5, 0.5006], ["C", 0.5, 0.8333, 0.5006], ["C", 0.5, 0.3333, 0.5006], ["C", 0.6667, 0.6667, 0.5006], ["C", 0.8333, 0.0, 0.5006], ["C", 0.6667, 0.1667, 0.5006], ["C", 0.8333, 0.5, 0.5006], ["C", 0.0, 0.8333, 0.5006], ["C", 0.0, 0.3333, 0.5006], ["Si", 0.1667, 0.6667, 0.4571], ["Si", 0.3333, 0.0, 0.4571], ["Si", 0.1667, 0.1667, 0.4571], ["Si", 0.3333, 0.5, 0.4571], ["Si", 0.5, 0.8333, 0.4571], ["Si", 0.5, 0.3333, 0.4571], ["Si", 0.6667, 0.6667, 0.4571], ["Si", 0.8333, 0.0, 0.4571], ["Si", 0.6667, 0.1667, 0.4571], ["Si", 0.8333, 0.5, 0.4571], ["Si", 0.0, 0.8333, 0.4571], ["Si", 0.0, 0.3333, 0.4571], ["C", 1.0, 0.5, 0.4428], ["C", 0.1667, 0.8333, 0.4428], ["C", 0.0, 0.0, 0.4428], ["C", 0.1667, 0.3333, 0.4428], ["C", 0.3333, 0.6667, 0.4428], ["C", 0.3333, 0.1667, 0.4428], ["C", 0.5, 0.5, 0.4428], ["C", 0.6667, 0.8333, 0.4428], ["C", 0.5, 1.0, 0.4428], ["C", 0.6667, 0.3333, 0.4428], ["C", 0.8333, 0.6667, 0.4428], ["C", 0.8333, 0.1667, 0.4428], ["Si", 1.0, 0.5, 0.3991], ["Si", 0.1667, 0.8333, 0.3991], ["Si", 0.0, 0.0, 0.3991], ["Si", 0.1667, 0.3333, 0.3991], ["Si", 0.3333, 0.6667, 0.3991], ["Si", 0.3333, 0.1667, 0.3991], ["Si", 0.5, 0.5, 0.3991], ["Si", 0.6667, 0.8333, 0.3991], ["Si", 0.5, 1.0, 0.3991], ["Si", 0.6667, 0.3333, 0.3991], ["Si", 0.8333, 0.6667, 0.3991], ["Si", 0.8333, 0.1667, 0.3991], ["C", 0.1667, 0.6667, 0.3846], ["C", 0.3333, 0.0, 0.3846], ["C", 0.1667, 0.1667, 0.3846], ["C", 0.3333, 0.5, 0.3846], ["C", 0.5, 0.8333, 0.3846], ["C", 0.5, 0.3333, 0.3846], ["C", 0.6667, 0.6667, 0.3846], ["C", 0.8333, 0.0, 0.3846], ["C", 0.6667, 0.1667, 0.3846], ["C", 0.8333, 0.5, 0.3846], ["C", 0.0, 0.8333, 0.3846], ["C", 0.0, 0.3333, 0.3846], ["H", 0.1667, 0.6667, 0.36], ["H", 0.3333, 0.0, 0.36], ["H", 0.1667, 0.1667, 0.36], ["H", 0.3333, 0.5, 0.36], ["H", 0.5, 0.8333, 0.36], ["H", 0.5, 0.3333, 0.36], ["H", 0.6667, 0.6667, 0.36], ["H", 0.8333, 0.0, 0.36], ["H", 0.6667, 0.1667, 0.36], ["H", 0.8333, 0.5, 0.36], ["H", 0.0, 0.8333, 0.36], ["H", 0.0, 0.3333, 0.36], ["Si", 0.0, 0.4996, 0.0009], ["Si", 0.1633, 0.8288, 0.9989], ["Si", 0.9996, 0.9948, 0.9994], ["Si", 0.1629, 0.3331, 0.0009], ["Si", 0.3361, 0.666, 0.0013], ["Si", 0.3353, 0.1624, 0.9989], ["Si", 0.4917, 0.4957, 0.9987], ["Si", 0.6695, 0.8353, 0.9993], ["Si", 0.5017, 0.9961, 0.0001], ["Si", 0.6615, 0.3286, 0.9982], ["Si", 0.8276, 0.6656, 0.9992], ["Si", 0.8316, 0.1651, 0.0018], ["C", 0.1667, 0.6659, 0.0142], ["C", 0.3321, 0.9951, 0.0135], ["C", 0.1671, 0.1649, 0.0127], ["C", 0.3296, 0.4968, 0.0155], ["C", 0.5025, 0.8325, 0.0149], ["C", 0.4983, 0.3316, 0.0133], ["C", 0.6612, 0.6641, 0.0135], ["C", 0.8356, 0.9998, 0.0145], ["C", 0.665, 0.1659, 0.0145], ["C", 0.83, 0.4976, 0.0126], ["C", 0.9981, 0.8293, 0.0143], ["C", 0.997, 0.3321, 0.0153], ["Si", 0.1666, 0.6669, 0.0579], ["Si", 0.3329, 0.9987, 0.0574], ["Si", 0.167, 0.1663, 0.0573], ["Si", 0.3329, 0.4993, 0.0583], ["Si", 0.5009, 0.8331, 0.058], ["Si", 0.4997, 0.3331, 0.0573], ["Si", 0.6651, 0.6662, 0.0573], ["Si", 0.8338, 0.9996, 0.058], ["Si", 0.6661, 0.1668, 0.0579], ["Si", 0.8321, 0.4993, 0.0572], ["Si", 0.9997, 0.8325, 0.0577], ["Si", 0.9995, 0.3333, 0.0585], ["C", 0.1667, 0.5, 0.0724], ["C", 0.3333, 0.8333, 0.0724], ["C", 0.1667, 1.0, 0.0724], ["C", 0.3333, 0.3333, 0.0724], ["C", 0.5, 0.6667, 0.0724], ["C", 0.5, 0.1667, 0.0724], ["C", 0.6667, 0.5, 0.0724], ["C", 0.8333, 0.8333, 0.0724], ["C", 0.6667, 1.0, 0.0724], ["C", 0.8333, 0.3333, 0.0724], ["C", 0.0, 0.6667, 0.0724], ["C", 0.0, 0.1667, 0.0724], ["Si", 0.1667, 0.5, 0.116], ["Si", 0.3333, 0.8333, 0.116], ["Si", 0.1667, 1.0, 0.116], ["Si", 0.3333, 0.3333, 0.116], ["Si", 0.5, 0.6667, 0.116], ["Si", 0.5, 0.1667, 0.116], ["Si", 0.6667, 0.5, 0.116], ["Si", 0.8333, 0.8333, 0.116], ["Si", 0.6667, 1.0, 0.116], ["Si", 0.8333, 0.3333, 0.116], ["Si", 0.0, 0.6667, 0.116], ["Si", 0.0, 0.1667, 0.116], ["C", 0.1667, 0.6667, 0.1305], ["C", 0.3333, 0.0, 0.1305], ["C", 0.1667, 0.1667, 0.1305], ["C", 0.3333, 0.5, 0.1305], ["C", 0.5, 0.8333, 0.1305], ["C", 0.5, 0.3333, 0.1305], ["C", 0.6667, 0.6667, 0.1305], ["C", 0.8333, 0.0, 0.1305], ["C", 0.6667, 0.1667, 0.1305], ["C", 0.8333, 0.5, 0.1305], ["C", 0.0, 0.8333, 0.1305], ["C", 0.0, 0.3333, 0.1305], ["Si", 0.1667, 0.6667, 0.174], ["Si", 0.3333, 0.0, 0.174], ["Si", 0.1667, 0.1667, 0.174], ["Si", 0.3333, 0.5, 0.174], ["Si", 0.5, 0.8333, 0.174], ["Si", 0.5, 0.3333, 0.174], ["Si", 0.6667, 0.6667, 0.174], ["Si", 0.8333, 0.0, 0.174], ["Si", 0.6667, 0.1667, 0.174], ["Si", 0.8333, 0.5, 0.174], ["Si", 0.0, 0.8333, 0.174], ["Si", 0.0, 0.3333, 0.174], ["C", 1.0, 0.5, 0.1883], ["C", 0.1667, 0.8333, 0.1883], ["C", 0.0, 0.0, 0.1883], ["C", 0.1667, 0.3333, 0.1883], ["C", 0.3333, 0.6667, 0.1883], ["C", 0.3333, 0.1667, 0.1883], ["C", 0.5, 0.5, 0.1883], ["C", 0.6667, 0.8333, 0.1883], ["C", 0.5, 1.0, 0.1883], ["C", 0.6667, 0.3333, 0.1883], ["C", 0.8333, 0.6667, 0.1883], ["C", 0.8333, 0.1667, 0.1883], ["Si", 1.0, 0.5, 0.2319], ["Si", 0.1667, 0.8333, 0.2319], ["Si", 0.0, 0.0, 0.2319], ["Si", 0.1667, 0.3333, 0.2319], ["Si", 0.3333, 0.6667, 0.2319], ["Si", 0.3333, 0.1667, 0.2319], ["Si", 0.5, 0.5, 0.2319], ["Si", 0.6667, 0.8333, 0.2319], ["Si", 0.5, 1.0, 0.2319], ["Si", 0.6667, 0.3333, 0.2319], ["Si", 0.8333, 0.6667, 0.2319], ["Si", 0.8333, 0.1667, 0.2319], ["C", 0.1667, 0.6667, 0.2465], ["C", 0.3333, 0.0, 0.2465], ["C", 0.1667, 0.1667, 0.2465], ["C", 0.3333, 0.5, 0.2465], ["C", 0.5, 0.8333, 0.2465], ["C", 0.5, 0.3333, 0.2465], ["C", 0.6667, 0.6667, 0.2465], ["C", 0.8333, 0.0, 0.2465], ["C", 0.6667, 0.1667, 0.2465], ["C", 0.8333, 0.5, 0.2465], ["C", 0.0, 0.8333, 0.2465], ["C", 0.0, 0.3333, 0.2465], ["H", 0.1667, 0.6667, 0.2711], ["H", 0.3333, 0.0, 0.2711], ["H", 0.1667, 0.1667, 0.2711], ["H", 0.3333, 0.5, 0.2711], ["H", 0.5, 0.8333, 0.2711], ["H", 0.5, 0.3333, 0.2711], ["H", 0.6667, 0.6667, 0.2711], ["H", 0.8333, 0.0, 0.2711], ["H", 0.6667, 0.1667, 0.2711], ["H", 0.8333, 0.5, 0.2711], ["H", 0.0, 0.8333, 0.2711], ["H", 0.0, 0.3333, 0.2711], ["O", 0.608, 0.2428, 0.7849], ["Zr", 0.3883, 0.3391, 0.8697], ["Zr", 0.6209, 0.2401, 0.8329], ["O", 0.6427, 0.3106, 0.9598], ["O", 0.1535, 0.8198, 0.9601], ["O", 0.674, 0.8371, 0.6692], ["Zr", 0.5203, 0.8478, 0.8115], ["O", 0.834, 0.2592, 0.7409], ["O", 0.5347, 0.0878, 0.9073], ["Zr", 0.7844, 0.6873, 0.8208], ["O", 0.9399, 0.6881, 0.9112], ["O", 0.1746, 0.841, 0.6685], ["O", 0.4687, 0.9135, 0.7736], ["O", 0.071, 0.7541, 0.7301], ["Zr", 0.8165, 0.5214, 0.8829], ["O", 0.2305, 0.899, 0.8989], ["O", 0.6592, 0.6006, 0.7749], ["O", 0.4228, 0.1681, 0.8524], ["Zr", 0.8344, 0.3572, 0.6989], ["O", 0.5275, 0.6771, 0.7225], ["Zr", 0.6587, 0.5928, 0.7007], ["O", 0.9204, 0.8963, 0.8093], ["Zr", 0.9852, 0.3029, 0.8696], ["O", 0.2669, 0.0988, 0.7231], ["O", 0.4612, 0.4829, 0.9616], ["O", 0.0601, 0.2346, 0.7921], ["O", 0.6478, 0.772, 0.83], ["O", 0.9319, 0.6575, 0.7871], ["Ti", 0.4438, 0.5521, 0.7552], ["Zr", 0.2451, 0.4313, 0.816], ["O", 0.1122, 0.4861, 0.843], ["O", 0.6029, 0.3746, 0.8966], ["O", 0.9923, 0.0018, 0.6686], ["O", 0.4285, 0.5166, 0.8427], ["O", 0.3449, 0.8516, 0.7155], ["O", 0.4436, 0.5313, 0.8984], ["O", 0.5573, 0.0311, 0.8353], ["O", 0.3464, 0.6652, 0.9643], ["O", 0.5002, 0.4975, 0.6692], ["O", 0.8308, 0.7998, 0.7245], ["Zr", 0.3154, 0.5098, 0.9347], ["Ti", 0.5138, 0.2333, 0.9271], ["O", 0.342, 0.1456, 0.9611], ["Zr", 0.8309, 0.8135, 0.9286], ["O", 0.5426, 0.1459, 0.7205], ["Zr", 0.6653, 0.0115, 0.9311], ["Zr", 0.1543, 0.6814, 0.6976], ["O", 0.6672, 0.8405, 0.9043], ["O", 0.3881, 0.3748, 0.787], ["O", 0.8081, 0.34, 0.856], ["Zr", 0.3734, 0.9386, 0.8659], ["O", 0.8166, 0.6749, 0.9622], ["Zr", 0.1729, 0.0097, 0.9278], ["Ti", 0.9727, 0.3234, 0.9356], ["O", 0.7218, 0.6518, 0.8703], ["Zr", 0.5129, 0.8379, 0.697], ["O", 0.9925, 0.5153, 0.6673], ["Ti", 0.9018, 0.6913, 0.7461], ["Ti", 0.5645, 0.4012, 0.7806], ["O", 0.1478, 0.3445, 0.9631], ["Zr", 0.0823, 0.6344, 0.8153], ["O", 0.4545, 0.7919, 0.863], ["Ti", 0.3718, 0.0423, 0.7008], ["O", 0.3281, 0.6743, 0.6699], ["O", 0.5232, 0.9952, 0.9629], ["O", 0.0016, 0.9793, 0.9615], ["O", 0.6331, 0.44, 0.8221], ["O", 0.2635, 0.4298, 0.7376], ["O", 0.0075, 0.4986, 0.9624], ["O", 0.0443, 0.1707, 0.724], ["Zr", 0.6288, 0.0891, 0.7564], ["O", 0.791, 0.5202, 0.724], ["O", 0.6935, 0.861, 0.9613], ["O", 0.3491, 0.1702, 0.6697], ["O", 0.3267, 0.2074, 0.9084], ["O", 0.0459, 0.4824, 0.7193], ["O", 0.6845, 0.3438, 0.6689], ["O", 0.189, 0.3271, 0.67], ["O", 0.1189, 0.3492, 0.9084], ["Zr", 0.0484, 0.3445, 0.7518], ["O", 0.944, 0.4516, 0.9079], ["O", 0.7357, 0.0188, 0.7905], ["O", 0.192, 0.2834, 0.8517], ["O", 0.9948, 0.9639, 0.9053], ["O", 0.4964, 0.4184, 0.7306], ["O", 0.8418, 0.1837, 0.6723], ["O", 0.2619, 0.8118, 0.8284], ["O", 0.8436, 0.1781, 0.908], ["O", 0.8321, 0.1693, 0.9634], ["Ti", 0.9084, 0.0609, 0.8092], ["O", 0.2218, 0.6367, 0.9138], ["O", 0.4961, 0.9922, 0.6683], ["Zr", 0.2772, 0.2793, 0.706], ["Zr", 0.8779, 0.9997, 0.7039], ["O", 0.1146, 0.5041, 0.785], ["O", 0.9298, 0.6311, 0.8445], ["O", 0.811, 0.6574, 0.668], ["Ti", 0.5606, 0.6967, 0.871], ["Ti", 0.0841, 0.6533, 0.9302], ["O", 0.6854, 0.9802, 0.7219], ["O", 0.8899, 0.1183, 0.8464], ["O", 0.403, 0.6316, 0.789]]}, "definitions": "The barrier for holes is the channel's valence edge less the insulator's, and that for electrons is the insulator's conduction edge less the channel's. By our own rule, the glass's valence edge passes over one filled level for every 20 anions, which in oxides usually puts it 0.2 to 0.7 eV under the highest, and with nitrogen can put it further. Its conduction edge passes over up to as many empty levels that are spread over fewer than ten atoms.", "run_times": ["r²SCAN and HSE06 on the channel's crystal (8 atoms): 8 s on 16 vCPUs (Intel Xeon).", "melt, quench and vibrations of the glass with PET-MAD, 6 runs (99 atoms): 1,515 to 1,631 s each on 4 vCPUs (AMD EPYC).", "r²SCAN relaxation of the glass in the DFT code, 6 runs (99 atoms): 95 to 451 s each on 16 vCPUs (AMD EPYC, Intel Xeon).", "levels of the glass in the DFT code, once with HSE06 and twice with dielectric-dependent PBE0, 6 runs (99 atoms): 178 to 382 s each on 16 vCPUs (AMD EPYC, Intel Xeon).", "melt and quench of the insulator on the channel with PET-MAD, 10 runs (270 atoms): 602 to 2,351 s each on 16 vCPUs (AMD EPYC, Intel Xeon).", "r²SCAN relaxation of the stack in the DFT code, 10 runs (366 atoms): 251 to 427 s each on 16 vCPUs (Intel Xeon)."]}